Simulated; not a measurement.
{"defect": "La in place of Hf", "place": "5.3 Å from the electrode's outer plane at interface 1, in the monoclinic HfO₂", "stack": "monoclinic HfO₂(001) between Ti₃AlC(001) electrodes", "series": ["La in place of the oxide's cation, in a stack of monoclinic HfO₂(001) between Ti₃AlC(001) electrodes, by its depth"], "model": "The clean cell has 276 atoms and an area of 132 Å², with sides of 11.5 and 11.6 Å. It repeats the electrode and the oxide with no vacuum, so it's a shorted capacitor with two interfaces, whose outer planes of metal are 18.8 Å apart. The electrode is 5 atomic planes of cubic antiperovskite Ti₃AlC(001), ending in its planes of Ti and Al, as a stand-in for TiAlC. It's strained by −1.7% and −3.0% in the plane, to fit the oxide, which has r²SCAN's lattice. The oxide has its exact formula, with no further oxygen for the electrode. From interface 1 to 2, its planes of 10 cations have 10, 20, 20, 20, 20, 20 and 10 O atoms before, between and after them. The learned potential PET-MAD annealed its faces from 2200 K, with springs that kept the electrode whole and the layers from mixing. r²SCAN took the lowest of 2 such stacks, tried 14 local disturbances on it (none of the last round lowered it by over 0.06 eV), and relaxed its atoms and period. It is one model, and a real interface has many structures.", "method": "Plane-wave PAW DFT, with waves that fade out about a cutoff of 510 eV and end at 561, a shifted 2×2×1 k-mesh and 0.2 eV of Gaussian smearing, extrapolated to none. The meta-GGA r²SCAN and the screened hybrid HSE06 each relaxed all the atoms, and the meta-GGA LAK is a single point on r²SCAN's structures. Each functional's last run had a search for lower electronic states, and a free spin unless a note says otherwise. A hybrid gives the oxide the widest gap of these, and is the least suited to the metal. The learned potential PET-MAD relaxed 13 starts at this site. r²SCAN relaxed 2 of the resulting forms, and then the lowest with its ions moved as for a higher and a lower charge. HSE06 began from r²SCAN's lowest, from any near rival of another charge, and with those moves if a level lay near the Fermi level. Before r²SCAN's lowest form was chosen, another learned potential relaxed 64 distortions of the best so far, which gave no new form to try. The lattice is the clean stack's. Every formation energy includes r²SCAN's step to a 4×4×1 mesh, which is +0.00 eV. The oxide's band edges are its bulk's in the same functional, lined up by the potential at its inner atoms. The cell is neutral, so any charge on the defect comes from the electrodes, whose Fermi level sets it. Every value is for this cell's 7.5 × 10¹³ defects per cm², with no correction to a lone defect. Inside the oxide that density favours smaller charges, lowers a positive defect's levels and raises a negative one's. No value has vibrations or temperature.", "known_errors": "Against 10 measured barriers for electrons, in stacks with stoichiometric interfaces, HSE06 was 1.34 eV off on average (42% of their size), mostly too low. That failed our check, as it did no better between like cases than predicting no change. Against 8 measured barriers for electrons, in stacks with oxidised interfaces, HSE06 was 0.80 eV off on average (25% of their size), mostly too low. That failed our check, as it did no better between like cases than predicting no change. A defect's shift of the barrier had the measured sign in 9 of 9 cases in HSE06, as a median over sites, though 7 of those medians were under 0.1 eV. No formation energy or size of a shift was checked. Where this model's barriers differ from a real gate's, a defect inside the oxide can take another charge there, and its energy differs by about its charge times that. In r²SCAN, doubling the cell's area (at one k-point) lowered the formation energies of charged defects inside the oxide by 0.07 to 0.21 eV in HfO₂ (four cases, averaging 3.5% of their mean size) and by 0.4 to 0.5 eV in SiO₂ (three, 23%). It moved two in amorphous Al₂O₃ by −0.1 and +0.7 eV, the second of which had rebuilt the small cell's glass, and two at an interface by up to 0.06 eV. A harder search, from other random starts, agreed within 0.02 eV in 22 of 23 sampled cases, and lowered one O vacancy in a glass by 1.4 eV (23%). Both used only PET-MAD. Further starts from another learned potential lowered 5 of 50 cases by over 0.1 eV, by a median of 0.4 eV (19%) and up to 4.8, and the method says whether this case had those. No search annealed, so a lower form can still be missed, above all in a glass.", "notes": ["With a free spin HSE06 makes a false magnet of this electrode (0.12 μB on its average atom), so its values here have no spin.", "In LAK the spins of far atoms differ from the clean stack's, which adds noise to that energy."], "conventions": "A formation energy exchanges atoms with double hcp La and hcp Hf. A solid element has its r²SCAN structure and no spin, and a hybrid's energy for a metal is a doubtful zero. Edges and peaks count from the Fermi level, and the near atoms' places from the defect, with z rising through the oxide from interface 1 to 2. The barrier runs from the Fermi level to the oxide's conduction edge, and HSE06's is for its own relaxed stack. The bands' shift fades towards a far electrode because the two are shorted. A peak is one in the density of Kohn–Sham states on the oxide's atoms near the defect, between −5 and +2.8 eV, and isn't a charge transition level. An orbital of both spins that lay wholly on those atoms would count as two states. The defect's charge state counts from the clean site, and is inferred from the count of electrons, the spin and the electrode's gain of Bader electrons, where those agree. Other charge states are given if they were found within 0.7 eV in r²SCAN, or 0.35 in HSE06. The electrode's gain is a tenth to four fifths of the charge, since the oxide's polarisation offsets part of it, and its outer layer can take part.", "the_site_in_the_clean_stack_in_r²SCAN": [{"atom": "Hf140", "bonds_angstrom": ["O 2.02", "O 2.08", "O 2.08", "O 2.11", "O 2.16", "O 2.28", "O 2.33"], "bader_charge": 2.72}], "formation_energy_eV": {"HSE06": -0.02, "LAK": 0.43, "r²SCAN": 0.14}, "inferred_charge_state": {"HSE06": "−1", "LAK": "−1", "r²SCAN": "−1"}, "electron_barrier_of_the_clean_interface_eV": {"HSE06": 0.84, "LAK": 0.69, "r²SCAN": 0.57}, "agreement_of_the_functionals": {"formation_energy": "within 0.05 eV of zero in some, with a spread of 0.45 eV, or 229% of its mean size"}, "relaxed_structure": {"HSE06": {"bonds_angstrom": {"La277": {"O150": 2.23, "O134": 2.3, "O155": 2.3, "O131": 2.4, "O120": 2.46, "O161": 2.49, "O125": 2.52}}, "largest_move_of_a_host_atom_angstrom": {"within 5 Å": 0.43, "beyond": 0.1}, "near_atoms_angstrom": {"La277": [0.0, 0.0, 0.0], "O150": [0.34, -2.03, 0.87], "O134": [2.07, 0.54, -0.83], "O155": [-0.16, 1.77, 1.46], "O131": [-2.13, -0.38, -1.03], "O120": [0.35, -1.37, -2.01], "O161": [-1.7, -0.53, 1.74], "O125": [-0.53, 1.97, -1.47], "O164": [2.37, 0.53, 2.07], "Hf114": [2.24, -0.71, -2.43], "Hf111": [-1.47, -1.77, -2.48], "Hf145": [-1.04, 3.31, 0.37], "Hf170": [-0.74, -2.24, 2.6], "Hf146": [-3.3, -1.33, 0.4], "Hf176": [-1.59, 1.16, 3.01], "Hf116": [-2.34, 1.63, -2.48], "O136": [-2.71, 2.58, -0.5]}}, "r²SCAN": {"bonds_angstrom": {"La277": {"O150": 2.24, "O134": 2.3, "O155": 2.3, "O131": 2.41, "O120": 2.47, "O161": 2.5, "O125": 2.51}}, "largest_move_of_a_host_atom_angstrom": {"within 5 Å": 0.45, "beyond": 0.12}}}, "electrons": {"HSE06": {"oxide_edges_nearest_the_defect_in_the_clean_stack_eV": {"valence": -4.84, "conduction": 0.84}, "those_edges_as_the_layer_of_defects_shifts_them_eV": {"valence": -4.67, "conduction": 1.01}, "peaks_that_it_adds_in_that_gap": "none found", "bader_electrons_gained_by_the_electrode": -0.2, "bader_charges": {"La277": 2.18, "O150": -1.35, "O134": -1.35, "O155": -1.4, "O131": -1.38, "O120": -1.35, "O161": -1.4}, "their_changes_from_the_clean_stack": {"O150": 0.01, "O134": 0.01, "O155": 0.01, "O131": 0.0, "O120": 0.02, "O161": 0.01}, "shift_of_the_oxide's_bands_eV_by_distance_from_that_interface": {"4 Å": 0.13, "7 Å": 0.16, "10 Å": 0.13, "13 Å": 0.09, "15 Å": 0.03}}, "LAK": {"oxide_edges_nearest_the_defect_in_the_clean_stack_eV": {"valence": -4.11, "conduction": 0.69}, "those_edges_as_the_layer_of_defects_shifts_them_eV": {"valence": -3.93, "conduction": 0.87}, "peaks_that_it_adds_in_that_gap": "none found", "bader_electrons_gained_by_the_electrode": -0.24, "bader_charges": {"La277": 2.17, "O150": -1.35, "O134": -1.35, "O155": -1.4, "O131": -1.38, "O120": -1.34, "O161": -1.4}, "their_changes_from_the_clean_stack": {"O150": 0.02, "O134": 0.02, "O155": 0.02, "O131": 0.0, "O120": 0.02, "O161": 0.01}, "spin_on_the_near_atoms_muB": 0.01, "shift_of_the_oxide's_bands_eV_by_distance_from_that_interface": {"4 Å": 0.16, "7 Å": 0.17, "10 Å": 0.14, "13 Å": 0.09, "15 Å": 0.04}}, "r²SCAN": {"oxide_edges_nearest_the_defect_in_the_clean_stack_eV": {"valence": -4.01, "conduction": 0.57}, "those_edges_as_the_layer_of_defects_shifts_them_eV": {"valence": -3.84, "conduction": 0.74}, "peaks_that_it_adds_in_that_gap": "none found", "bader_electrons_gained_by_the_electrode": -0.22, "bader_charges": {"La277": 2.14, "O150": -1.32, "O134": -1.32, "O155": -1.37, "O131": -1.35, "O120": -1.32, "O161": -1.38}, "their_changes_from_the_clean_stack": {"O150": 0.01, "O134": 0.02, "O155": 0.02, "O131": 0.0, "O120": 0.02, "O161": 0.01}, "spin_on_the_near_atoms_muB": 0.02, "shift_of_the_oxide's_bands_eV_by_distance_from_that_interface": {"4 Å": 0.15, "7 Å": 0.16, "10 Å": 0.13, "13 Å": 0.09, "15 Å": 0.04}}}, "run_times": ["search of the defect's forms with the learned potential PET-MAD (276 atoms): 141 s on 16 vCPUs (Intel Xeon).", "relaxation with r²SCAN (276 atoms): 187 s on 16 vCPUs (AMD EPYC).", "single point with r²SCAN, 3 runs (276 atoms): 1,720 to 4,561 s each on 32 vCPUs (AMD EPYC, AMD EPYC 9755).", "relaxation with r²SCAN, 5 runs (276 atoms): 996 to 2,330 s each on 32 vCPUs (AMD EPYC, AMD EPYC 9755, Intel Xeon).", "relaxations with a learned potential, and not DFT (276 atoms): 10 s on one shared H100.", "single point with r²SCAN (276 atoms): 109 s on one H200.", "single point with r²SCAN (276 atoms): 1,657 s on 60 vCPUs (AMD EPYC).", "single point with HSE06, 3 runs (276 atoms): 100 to 821 s each on one H200.", "relaxation with HSE06 (276 atoms): 51 s on one H200.", "relaxation with HSE06 (276 atoms): 1,703 s on 32 vCPUs (AMD EPYC 9755).", "run in the DFT code that needed a larger machine (276 atoms): 1,469 s on 32 vCPUs (Intel Xeon).", "single point with HSE06 (276 atoms): 1,877 s on 60 vCPUs (AMD EPYC).", "single point with LAK, 2 runs (276 atoms): 1,757 to 4,244 s each on 32 vCPUs (AMD EPYC, Intel Xeon)."]}